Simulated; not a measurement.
{"formula": "Y4Zr3O12", "space_group": "P-1", "property": "barrier to an ion's migration", "of": {"ion": "O", "charge": -2, "mechanism": "vacancy", "path": "the easiest"}, "method": {"name": "HSE06 in a supercell, on paths from nudged elastic bands in the learned potential PET-MAD", "program": "The DFT code, with UPET 0.3.1 and ASE 3.30 for the paths", "known_error": "In our tests on 21 barriers of charged defects in insulators, nearly all of them vacancies, HSE06 missed the measured one by 0.16 eV on average and was too low in 17, where r²SCAN missed by 0.13 eV."}, "notes": ["The barrier is the least energy, above the lowest form of one isolated vacancy, at which the hops that were found join into an endless path. The energy to make the vacancy, its binding to other defects, and zero-point motion are left out.", "The supercell has 76 atoms and repeats every 9.1 Å, with the crystal's lattice held. The vacancy is made by removing O²⁻, against a uniform background charge, so no polaron goes with it. The lattice is r²SCAN's, and HSE06's own could give another barrier. The potential has no notion of charge, so its own energies may be those of another charge.", "The potential's own figures come from structures that the learned potential PET-MAD relaxed and DFT didn't. The potential was trained on r²SCAN, and has no notion of charge.", "HSE06 samples the supercell's whole zone with one special k-point.", "The limiting hop is that of DFT's path, and needn't be the one that sets the potential's own barrier.", "An element's sites are numbered in the order in which the structure lists them.", "The search follows a limited number of forms and hops, and can miss a lower path.", "Fixed settings of the search for hops, unless a run says otherwise: BFGS relaxes the defect's forms to 0.015 eV/Å or for 150 steps, whichever comes first. Each hop is first relaxed halfway along, in up to 5 of the roomiest ways past the atoms in between. Only hops that may bear on a barrier, and a few more, get a band, by one of those ways. Another way gets one only if its middle lies below that band's top, so a lower way can be missed. A band starts with 5 to 9 images between its ends, and has springs of 1 eV/Å² and the improved tangent. FIRE moves it to 0.3 eV/Å or for 25 steps, and then, with its top image climbing and looser limits for the others, to 0.04 eV/Å or for 80 steps. A band that passes a resting place is split there. A top image that hasn't settled is then moved on its own, by BFGS. A hop is given up if its ends relax to other places, if over 0.12 eV/Å is left on its top image, or if an atom jumps over 2.2 Å between images. In a larger cell BFGS relaxes each form and saddle to 0.01 eV/Å or for 110 steps, with a saddle kept from moving along its unstable mode, or along its band if none is found. It counts as lost there if its fastest atom's distance to one of its 4 nearest neighbours changes by over 0.3 Å. Any band still running 120 minutes into the search is stopped, and so is any relaxation at 180 minutes.", "Fixed settings of the denser bands in PET-MAD: up to 12 hops that still have no saddle, and may decide the easiest path or the barrier that was asked for, get such bands from two starts, and keep the lower. Those have 7 to 35 images between their ends, whatever number the run has set, and springs of 5 eV/Å². FIRE moves them whole for up to 250 steps, and only then do their top images climb, by BFGS. They are given up 220 minutes into the search, and in this potential the search's other two limits on time are 180 minutes longer than usual.", "Fixed settings of DFT's correction of a hop: it takes up to 10 quasi-Newton steps, which start from the potential's force constants and move no atom over 0.2 Å. They end once the next is predicted to change the energy by under 0.02 eV, or 0.06 after the last that is allowed, and that change is added. A saddle whose first forces reach 0.15 eV/Å (rms) is also tested by a step off it, if any step is left. HSE06 takes its own such steps after the semilocal functional's, from that one's geometry and force constants wherever it has settled the cell.", "The remaining notes are on the crystal's structure and ground state.", "The gap in r²SCAN is typically 20 to 30% too narrow, by our tests."], "caution": "Some of these results are doubtful; see the notes after them.", "values": {"barrier_eV": 0.79, "path_crosses_the_crystal": "along b", "hops_calculated_in_DFT": [{"between": "O3 and O1", "length_Å": 2.98, "saddle_above_the_lowest_form_eV": 0.44}, {"between": "O1 and O1", "length_Å": 2.96, "saddle_above_the_lowest_form_eV": 0.45}, {"between": "O1 and O2", "length_Å": 2.85, "saddle_above_the_lowest_form_eV": 0.54}, {"between": "O3 and O5", "length_Å": 2.65, "saddle_above_the_lowest_form_eV": 0.56}, {"between": "O1 and O4", "length_Å": 3.12, "saddle_above_the_lowest_form_eV": 0.64}, {"between": "O1 and O4", "length_Å": 2.75, "saddle_above_the_lowest_form_eV": 0.79}, {"between": "O3 and O2", "length_Å": 2.78, "saddle_above_the_lowest_form_eV": 0.83}, {"between": "O3 and O3", "length_Å": 2.6, "saddle_above_the_lowest_form_eV": 0.87}, {"between": "O3 and O1", "length_Å": 2.72, "saddle_above_the_lowest_form_eV": 0.89}, {"between": "O1 and O2", "length_Å": 3.18, "saddle_above_the_lowest_form_eV": 0.99}, {"between": "O5 and O4", "length_Å": 3.33, "saddle_above_the_lowest_form_eV": 1.14}], "energy_above_the_lowest_form_eV": {"O3": 0.0, "O1": 0.03, "O5": 0.05, "O4": 0.31, "O2": 0.54}, "neighbours_of_the_moving_ion": {"at_the_limiting_saddle": "1 Zr at 1.95 Å and 1 Y at 2.14 Å", "nearest_other_atom_there": "O at 2.70 Å", "nearest_Zr_there_had_they_not_moved": "1.75 Å", "nearest_Zr_when_it_is_on_its_lattice_site": "1 at 2.06 Å"}, "by_the_learned_potential_alone": {"barrier_without_size_correction_eV": 0.87, "energies_along_the_limiting_hop_without_size_correction_eV": [0.16, 0.37, 0.66, 0.87, 0.99, 0.66, 0.38], "limiting_hop_bows_by_Å": 0.3}}, "structure": {"cell": {"a": 6.318, "b": 6.37, "c": 6.552, "alpha": 99.88, "beta": 98.48, "gamma": 99.61}, "sites": [["Y", "2i", 0.3027, 0.1345, 0.6097], ["Y", "2i", 0.3871, 0.6996, 0.8659], ["Zr", "1a", 0, 0, 0], ["Zr", "2i", 0.1518, 0.6025, 0.3301], ["O", "2i", 0.0224, 0.6788, 0.8823], ["O", "2i", 0.0787, 0.9126, 0.3046], ["O", "2i", 0.1716, 0.4303, 0.5746], ["O", "2i", 0.3138, 0.0662, 0.9406], ["O", "2i", 0.4114, 0.8115, 0.5657], ["O", "2i", 0.4137, 0.5837, 0.1795]], "relaxed_in": "r²SCAN", "starting_structure": "a calculated one from the Materials Project"}, "ground_state": {"method": "r²SCAN", "program": "dft", "energy_above_hull_meV_per_atom": 0, "magnetic_order": "none"}, "notes_on_the_results": {"notes": ["As the potential relaxes it in this supercell, without DFT, the vacancy is lowest at O5. It is 0.02 eV higher at O3, 0.16 eV higher at O1, 0.38 eV higher at O4 and 0.59 eV higher at O6.", "The barrier isn't corrected for the strain between the defect and its periodic copies, which is often worth 0.1 eV. The potential's correction, from a cell of 304 atoms (16.0 Å), wasn't applied, since the potential misses HSE06's energy for a form or saddle here by over 0.2 eV. With the larger cell's energies, the potential's own barrier would go from 0.87 to 0.71 eV. No elastic band was run there, and its forms and saddles were only relaxed again, so one of them may have turned into another. By a sum over point charges, the charge's interaction with its copies makes the barrier too high by about 0.5 eV divided by the static permittivity, which wasn't calculated.", "For comparison, r²SCAN by the DFT code puts the limiting saddle 0.83 eV above the same form of the vacancy, in the same supercell, where HSE06 has 0.79.", "On the vacancy as r²SCAN had relaxed it, HSE06 found forces of 0.10 eV/Å (rms), and took 1 step, which moved atoms by up to 0.03 Å. On the saddle as r²SCAN had relaxed it, HSE06 found forces of 0.10 eV/Å (rms), and took 1 step, which moved atoms by up to 0.05 Å.", "Of 40 candidate hops, the potential has a finished band for 21. With no correction for the cell's size, it has the limiting hop's top at 0.99 eV. The lowest hops that this calculation left to the potential are one from O1 to O6, of 2.91 Å, with its top at 0.83 eV; one from O5 to O6, of 2.70 Å, at 1.02 eV; one from O5 to O2, of 2.74 Å, at 1.16 eV. Those with no finished band include one from O3 to O6, of 3.40 Å, whose roughly relaxed middle lies at 1.47 eV.", "HSE06's barrier was sought only for the easiest path. In the semilocal functional, the easiest path takes 0.83 eV, and joining hops into one network in all three directions takes 1.12 eV, by a calculation that rests partly on structures which only the potential relaxed.", "In the supercell the potential has 0.98 eV for the saddle that limits its own easiest path, and on the same structures, with no atom moved, a second potential, PET-OMat, has 1.00 eV."]}, "run_times": {"this_property": ["HSE06 single point, 33 runs: from 13 s (19 atoms, 18 k-points) to 61 s (75 atoms, 1 k-point, charged cell) on 16 vCPUs (AMD EPYC), summing to 21 min.", "r²SCAN single point, 34 runs: from 6 s (19 atoms, 18 k-points) to 23 s (75 atoms, 1 k-point, charged cell) on 4 vCPUs (AMD EPYC), summing to 11 min.", "The learned potential PET-MAD, relaxations and nudged elastic bands for a vacancy's hops, then single points of the smaller cell in PET-OMat (75 atoms, at least 21 paths, minima and saddles relaxed again with 303 atoms): 40 min on 16 vCPUs (AMD EPYC).", "The learned potential PET-MAD, finite-difference Hessian to precondition DFT's steps, 16 runs (75 atoms): 68 s to 1.8 min each on 4 vCPUs (AMD EPYC), summing to 23 min.", "Together these used 19 vCPU-hours."]}}